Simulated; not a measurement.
{"formula": "Cu2CrTi3(PO4)6", "space_group": "P1", "property": "plasma frequency and Fermi velocity", "method": {"name": "r²SCAN+U (U = 3 eV on Cu, 1 eV on Cr and 1.4 eV on Ti)", "program": "The DFT code and BoltzTraP2 26.3.1", "known_error": "In our tests on 28 metals, its plasma frequencies missed the measured ones by 13% in the median and were mostly too high, most of all in the magnets Fe and FeSn, at 1.7 and 2.6 times the measured."}, "notes": ["BoltzTraP2 interpolated the bands from 666 irreducible k-points. The sums over the Fermi surface are at 300 K, without spin–orbit coupling. The plasma frequency is Drude's, unscreened. All electrons are taken to have one mean free path λ, which isn't calculated. Correlations that make electrons heavier are left out.", "These figures depend on the U, and this method can leave a real Mott insulator metallic.", "These are the figures of the magnetic order that is given, and can change much with that order.", "The remaining notes are on the crystal's structure and ground state.", "r²SCAN+U can choose the wrong magnetic order, or give one to a crystal that really has none.", "With a U, an order of the d orbitals can distort a crystal far more than it really does."], "caution": "Some of these results are doubtful; see the notes after them.", "values": {"plasma_frequency_eV": 0.25, "rms_fermi_velocity_1e5_m_per_s": 0.26, "resistivity_times_mean_free_path_1e-16_ohm_m2": 213, "lowest_plasma_frequency_eV": 0.09, "highest_plasma_frequency_eV": 0.4, "resistivity_times_mean_free_path_along_best_axis_1e-16_ohm_m2": 90.9, "resistivity_times_mean_free_path_along_worst_axis_1e-16_ohm_m2": null, "spin_polarisation_of_current_percent": 100}, "structure": {"cell": {"a": 8.404, "b": 8.523, "c": 8.526, "alpha": 60.26, "beta": 60.72, "gamma": 60.75}, "sites": [["Cu", "1a", 0, 0, 0], ["Cu", "1a", 0.4989, 0.4973, 0.506], ["Cr", "1a", 0.4187, 0.8614, 0.8622], ["Ti", "1a", 0.0682, 0.6466, 0.6454], ["Ti", "1a", 0.5702, 0.1471, 0.1442], ["Ti", "1a", 0.9252, 0.3605, 0.3587], ["P", "1a", 0.2402, 0.2488, 0.9643], ["P", "1a", 0.247, 0.9612, 0.5452], ["P", "1a", 0.2554, 0.5415, 0.2535], ["P", "1a", 0.7363, 0.4691, 0.7506], ["P", "1a", 0.7423, 0.0439, 0.4642], ["P", "1a", 0.752, 0.757, 0.0383], ["O", "1a", 0.0633, 0.3134, 0.1241], ["O", "1a", 0.067, 0.1211, 0.4983], ["O", "1a", 0.0757, 0.4904, 0.3216], ["O", "1a", 0.2212, 0.0837, 0.9547], ["O", "1a", 0.2295, 0.9491, 0.7375], ["O", "1a", 0.2364, 0.7314, 0.09], ["O", "1a", 0.2525, 0.4134, 0.7728], ["O", "1a", 0.2604, 0.7677, 0.5604], ["O", "1a", 0.2699, 0.5565, 0.4189], ["O", "1a", 0.4231, 0.1886, 0.0073], ["O", "1a", 0.4268, 0.0056, 0.3808], ["O", "1a", 0.435, 0.3796, 0.1941], ["O", "1a", 0.5575, 0.6283, 0.8029], ["O", "1a", 0.5613, 0.0114, 0.6233], ["O", "1a", 0.5687, 0.8118, 0.0058], ["O", "1a", 0.7304, 0.4419, 0.5869], ["O", "1a", 0.7386, 0.2393, 0.4354], ["O", "1a", 0.7502, 0.594, 0.231], ["O", "1a", 0.7522, 0.2768, 0.9168], ["O", "1a", 0.7592, 0.0563, 0.2695], ["O", "1a", 0.7712, 0.9244, 0.0481], ["O", "1a", 0.9214, 0.5108, 0.6876], ["O", "1a", 0.9252, 0.882, 0.5057], ["O", "1a", 0.9325, 0.6957, 0.8769]], "relaxed_in": "r²SCAN+U (U = 3 eV on Cu, 1 eV on Cr and 1.4 eV on Ti)", "starting_structure": "a calculated one from the Alexandria database"}, "ground_state": {"method": "r²SCAN+U", "program": "dft", "energy_above_hull_meV_per_atom": 14, "magnetic_order": "ferrimagnetic", "kind_of_order_is_decided_in_this_method": false}, "notes_on_the_results": {"notes": ["The plasma frequency is 0.40 eV at 2° from a, 0.16 at 20° from [1−1−1] and 0.09 at 15° from the normal to the ab plane, with a root mean square of 0.25.", "The resistivity times λ is 90.9 × 10⁻¹⁶ Ω m² along a, 446 at 19° from [1−1−1] and 1200 at 16° from the normal to the ab plane, with a harmonic mean of 213. A product of over 999 isn't given as a value, since it is only rough, and the k-mesh's noise can make it far too low.", "The mean plasma frequency is 0.25 eV for the majority spin and 0.00 eV for the minority spin, which add in squares. In these sums the two spins have 0.45 and 0.00 states per eV and atom. With one relaxation time, the current's spin polarisation is 100%, in favour of the majority spin.", "A plasma frequency under 0.2 eV may be mostly the k-mesh's noise.", "The remaining notes are on the crystal's structure and ground state.", "The crystal's relaxation began in space group R3 with 36 atoms in the primitive cell, and didn't keep that symmetry.", "The magnetic order is undecided, since the lowest states are too close to rank with confidence.", "The ground state's Fermi level lies less than 0.1 eV above a gap of about 1.0 eV, with 1 electron between them for every 36 atoms, and less than 0.1 eV below a gap of about 1.4 eV, with 1 hole between them for every 36 atoms.", "The crystal comes out as a metal with its U, which suits insulators: a U favours moments, and an order of charges or orbitals that would open a gap can be missed."]}, "run_times": {"this_property": ["r²SCAN+U single point with band energies, 6 runs (36 atoms, 6×6×6 k-mesh, spin-polarised): from 4.5 min (bands at 112 k-points) to 8.7 min (bands at 320 k-points) on 16 vCPUs (AMD EPYC), summing to 40 min.", "BoltzTraP2, band interpolation and Boltzmann transport, 3 runs (36 atoms, 2 bands): from 2 s (112 irreducible k-points) to 3 s (666 irreducible k-points) on 4 vCPUs (AMD EPYC), summing to 7 s.", "Together these used 11 vCPU-hours."]}}